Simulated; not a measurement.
{"formula": "CsLaCd2Cl8", "space_group": "P-1", "property": "electric field gradients and quadrupole couplings", "method": {"name": "r²SCAN+rVV10", "program": "dft", "known_error": "In our tests on 74 crystals, 83 quadrupole couplings of various elements lay typically 10% from the measured ones, and within 25% four times in five, though small ones can be far off."}, "notes": ["The gradients are for atoms at rest. Vzz is the tensor's principal value of largest size. A coupling is the size of eQVzz/h, for the isotope's tabulated quadrupole moment Q (Stone, IAEA, INDC(NDS)-0833, 2021). A site's number counts its element's sites in the structure's order.", "The remaining notes are on the crystal's structure and ground state.", "The gap of a halide in r²SCAN+rVV10 is typically 25 to 35% too narrow, by our tests."], "caution": "Some of these results are doubtful; see the notes after them.", "values": {"sites": {"Cs": {"Vzz_1e21_V_per_m2": -8.59, "asymmetry": 0.68, "isotope": "133Cs", "quadrupole_coupling_size_MHz": 0.712, "highest_NQR_line_MHz": 0.145}, "La": {"Vzz_1e21_V_per_m2": -7.99, "asymmetry": 0.56, "isotope": "139La", "quadrupole_coupling_size_MHz": 39.8, "highest_NQR_line_MHz": 8.25}, "Cd": {"Vzz_1e21_V_per_m2": 5.56, "asymmetry": 0.72}, "Cl1": {"Vzz_1e21_V_per_m2": 7.69, "asymmetry": 0.35, "Vzz_axis": "at 13° to its shortest bond (to Cd)", "isotope": "35Cl", "quadrupole_coupling_size_MHz": 15.2, "highest_NQR_line_MHz": 7.76}, "Cl2": {"Vzz_1e21_V_per_m2": 10.0, "asymmetry": 0.24, "Vzz_axis": "towards a neighbouring Cd", "isotope": "35Cl", "quadrupole_coupling_size_MHz": 19.8, "highest_NQR_line_MHz": 10.0}, "Cl3": {"Vzz_1e21_V_per_m2": 8.8, "asymmetry": 0.61, "Vzz_axis": "towards a neighbouring Cd", "isotope": "35Cl", "quadrupole_coupling_size_MHz": 17.4, "highest_NQR_line_MHz": 9.22}, "Cl4": {"Vzz_1e21_V_per_m2": 7.67, "asymmetry": 0.91, "Vzz_axis": "at 28° to its shortest bond (to Cd)", "isotope": "35Cl", "quadrupole_coupling_size_MHz": 15.2, "highest_NQR_line_MHz": 8.57}}}, "structure": {"cell": {"a": 6.3, "b": 6.721, "c": 9.43, "alpha": 71.79, "beta": 76.99, "gamma": 78.75}, "sites": [["Cs", "1a", 0, 0, 0], ["La", "1b", 0, 0, 0.5], ["Cd", "2i", 0.4735, 0.4605, 0.2162], ["Cl", "2i", 0.124, 0.6643, 0.7523], ["Cl", "2i", 0.2558, 0.7807, 0.3028], ["Cl", "2i", 0.3217, 0.2396, 0.4826], ["Cl", "2i", 0.4314, 0.2519, 0.0445]], "relaxed_in": "r²SCAN+rVV10", "starting_structure": "a calculated one from the Alexandria database"}, "ground_state": {"method": "r²SCAN+rVV10", "program": "dft", "energy_above_hull_meV_per_atom": 117, "magnetic_order": "none"}, "notes_on_the_results": {"notes": ["By Löwdin's projections, Cl1's p orbital along the axis of Vzz holds 1.80 electrons, and the two across it 1.88 each on average; Cl2's p orbital along the axis of Vzz holds 1.76 electrons, and the two across it 1.89 each on average; Cl3's p orbital along the axis of Vzz holds 1.79 electrons, and the two across it 1.88 each on average. These counts move charge from anions to cations, so they compare only between sites with like neighbours, and to about 0.03 electron. In our tests an imbalance of under 0.2 electron followed the gradient poorly.", "Where the asymmetry is near 1, Vzz's sign and axis say little."]}, "run_times": {"this_property": ["r²SCAN+rVV10 single point with electric field gradients (12 atoms, 120 k-points): 20 s on 16 vCPUs (Intel Xeon).", "r²SCAN+rVV10 single point (12 atoms, 120 k-points): 26 s on 16 vCPUs (Intel Xeon).", "Together these used 12 vCPU-minutes."]}}